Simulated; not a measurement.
{"formula": "K3Ba2NpS6", "space_group": "C2/m", "property": "Bader charges", "method": {"name": "r²SCAN+rVV10, with Bader's analysis of the density", "program": "our DFT code", "known_error": "In our tests on over 100 crystals, our DFT code's and VASP's mean charges of an element differed by 0.01 e in the median, and by about 0.3 e at most, in perchlorates, where our DFT code's match a calculation with all the electrons."}, "notes": ["Sites are numbered by element in the order of the structure's list, and are given only where an element's atoms differ by 0.05 e or more.", "A Bader charge is not an oxidation state: in a salt it's usually smaller, and in an alloy it also counts how the atoms share the space.", "Our own script averages the atoms' charges, and gives any maximum of the density on a bond between two like atoms of a non-metal or metalloid to those atoms.", "The values leave out spin–orbit coupling.", "The remaining notes are on the crystal's structure and ground state.", "A partly filled 5f shell has several states in r²SCAN, and a calculation can end in one that is up to 0.1 eV per atom above the lowest, with another gap and another ranking of the magnetic orders.", "The ground state's moments on neptunium are the spins alone, without the orbital moments that spin–orbit coupling brings. The real moments on neptunium, and their order, may be quite different, or they may vanish.", "r²SCAN puts the filled 5f levels of neptunium too high and the empty ones too low, so the real gap may be much wider than r²SCAN's.", "r²SCAN+rVV10 can choose the wrong magnetic order, or give one to a crystal that really has none."], "caution": "The crystal's structure or ground state is in some doubt; see the notes after the results.", "structure": {"cell": {"a": 7.585, "b": 13.115, "c": 7.646, "beta": 109.63}, "sites": [["K", "2a", 0, 0, 0], ["K", "4g", 0, 0.3293, 0], ["Ba", "4h", 0, 0.1671, 0.5], ["Np", "2d", 0, 0.5, 0.5], ["S", "4i", 0.2882, 0, 0.71], ["S", "8j", 0.2163, 0.356, 0.7153]], "relaxed_in": "r²SCAN+rVV10", "starting_structure": "a calculated one from the Alexandria database"}, "values": {"mean_charges_e": {"K": 0.81, "Ba": 1.46, "Np": 2.08, "S": -1.24}, "charges_of_unlike_sites_e": {"S1": -1.2, "S2": -1.26}, "mean_basin_volumes_Å3": {"K": 22.3, "Ba": 27.5, "Np": 18.5, "S": 36.3}}, "ground_state": {"method": "r²SCAN+rVV10", "program": "our DFT code", "energy_above_hull_meV_per_atom": 31, "magnetic_order": "antiferromagnetic", "kind_of_order_is_decided_in_this_method": false}, "notes_on_the_results": {"notes": ["The remaining notes are on the crystal's structure and ground state.", "The magnetic order is undecided, since the lowest states are too close to rank with confidence. The spins lie 7.6 Å or more apart and hardly couple, so they would be paramagnetic at all but the lowest temperatures.", "The gap depends on the order: in r²SCAN+rVV10 and on the same k-points, another state, with a net moment of 2.0 μB per formula unit, has a gap that is 0.14 eV narrower."]}, "run_times": {"this_property": ["Our DFT code, r²SCAN+rVV10 single point with Bader charges (24 atoms, 75 k-points, spin-polarised): 1.8 min on 16 vCPUs (AMD EPYC)."]}}